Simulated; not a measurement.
{"formula": "BiRuO4", "space_group": "Cmcm", "property": "electronic permittivity and Born charges", "method": {"name": "HSE06 perturbation theory, with the ions held, on the structure from r²SCAN, in its magnetic order and averaged over that order's domains", "program": "dft", "known_error": "In our tests of HSE06 on 15 magnetic insulators, beside four in which it gave no value or didn't finish, the electronic permittivity was typically 6% from the measured one, and no crystal's mean error was much over 10%, except in two compounds of Eu, whose values were 20 and 51% too high, but no tested crystal had a moment on a 4d or 5d metal."}, "notes": ["The indices and the reflectance, at normal incidence, hold well below the gap and above the vibrations, and the polarisability is by Clausius and Mossotti's relation. A single permittivity is a mean over directions, and the single index and the reflectance follow from the mean electronic permittivity. The principal indices are listed lowest first, and the birefringence is their spread.", "Tensors have x along a and y in the plane of a and b, and a Born tensor is that of the atom at its site's listed position, with a row for each direction of the field. An element's sites are numbered in the structure's order.", "The structure's stability wasn't tested in HSE06.", "The values leave out spin–orbit coupling.", "The remaining notes are on the crystal's structure and ground state.", "The magnetic orders were compared without spin–orbit coupling, which is strong on Ru, and can change which is lowest.", "r²SCAN can choose the wrong magnetic order, or give one to a crystal that really has none."], "caution": "Some of these results are doubtful; see the notes after them.", "values": {"electronic_permittivity": 10.4, "refractive_index": 3.22, "principal_refractive_indices": [2.815, 3.351, 3.45], "birefringence": 0.636, "reflectance_below_the_gap": 0.276, "electronic_polarisability_Å3_per_formula_unit": 14.1, "electronic_permittivity_tensor": [[11.2, 0, 0], [0, 7.92, 0], [0, 0, 11.9]], "born_charges_e": [{"site": "Bi", "mean": 5.01, "tensor": [[5.19, 0, 0], [0, 4.35, 0], [0, 0, 5.5]]}, {"site": "Ru", "mean": 9.8, "tensor": [[11.71, 0, 0], [0, 7.07, 0], [0, 0, 10.6]]}, {"site": "O1", "mean": -3.92, "tensor": [[-1.57, 0, 0], [0, -3.05, -2.28], [0, -5.47, -7.14]]}, {"site": "O2", "mean": -4.34, "tensor": [[-9.61, 0, 0], [0, -1.42, 0], [0, 0, -1.98]]}, {"site": "O3", "mean": -3.28, "tensor": [[-2.86, 0, 0], [0, -3.48, 0.9], [0, 0.27, -3.49]]}]}, "structure": {"cell": {"a": 3.853, "b": 14.692, "c": 5.498}, "sites": [["Bi", "4c", 0, 0.3149, 0.25], ["Ru", "4c", 0, 0.0854, 0.25], ["O", "4a", 0, 0, 0], ["O", "4c", 0, 0.5949, 0.25], ["O", "8f", 0, 0.188, 0.0145]], "relaxed_in": "r²SCAN", "starting_structure": "a calculated one from the Open Quantum Materials Database"}, "ground_state": {"method": "r²SCAN", "program": "dft", "energy_above_hull_meV_per_atom": 16, "magnetic_order": "antiferromagnetic"}, "notes_on_the_results": {"notes": ["The field's first k-mesh was too coarse, so HSE06's response is from a finer one.", "Where the gap without exact exchange is narrow or closed, as it is here, HSE06's electronic permittivity can be far off. In our test on PbS, as HSE06 relaxed it, it was 24% too low.", "The remaining notes are on the crystal's structure and ground state.", "The crystal lies 16 meV per atom above another structure of this formula, one from Alexandria in space group P2_1/c.", "Without a U, the gap in r²SCAN of a compound with moments on an open d shell can be several times too narrow."]}, "run_times": {"this_property": ["HSE06 single point (24 atoms, 24 k-points, spin-polarised): 45 s on 16 vCPUs (AMD EPYC).", "HSE06 DFPT permittivity and Born charges with their ground state, 2 runs (24 atoms, spin-polarised): 47 min (24 k-points) and 5.8 h (147 k-points) on 32 vCPUs.", "PBEsol+U single point (24 atoms, 32 k-points, spin-polarised): 17 s on 4 vCPUs (AMD EPYC).", "PBEsol+U single point (24 atoms, 120 k-points, spin-polarised): 14 s on 16 vCPUs (AMD EPYC).", "PBEsol+U single point with band energies, 3 runs (24 atoms, 120 k-points, spin-polarised): from 24 s (bands at 37 k-points) to 44 s (bands at 146 k-points) on 16 vCPUs (AMD EPYC), summing to 93 s.", "Together these used 213 vCPU-hours."]}}